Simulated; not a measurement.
{"formula": "PtTe5", "space_group": "Cmmm", "property": "plasma frequency and Fermi velocity", "method": {"name": "r²SCAN+rVV10", "program": "The DFT code and BoltzTraP2 26.3.1", "known_error": "In our tests on 28 metals, its plasma frequencies missed the measured ones by 13% in the median and were mostly too high, most of all in the magnets Fe and FeSn, at 1.7 and 2.6 times the measured."}, "notes": ["BoltzTraP2 interpolated the bands from 9948 irreducible k-points. The sums over the Fermi surface are at 300 K, without spin–orbit coupling. The plasma frequency is Drude's, unscreened. All electrons are taken to have one mean free path λ, which isn't calculated. Correlations that make electrons heavier are left out."], "caution": "Some of these results are doubtful; see the notes after them.", "values": {"plasma_frequency_eV": 5.95, "rms_fermi_velocity_1e5_m_per_s": 13.6, "resistivity_times_mean_free_path_1e-16_ohm_m2": 19.0, "lowest_plasma_frequency_eV": 0.91, "highest_plasma_frequency_eV": 10.21, "resistivity_times_mean_free_path_along_best_axis_1e-16_ohm_m2": 6.46, "resistivity_times_mean_free_path_along_worst_axis_1e-16_ohm_m2": 724}, "structure": {"cell": {"a": 4.025, "b": 14.781, "c": 6.042}, "sites": [["Pt", "2a", 0, 0, 0], ["Te", "2d", 0, 0, 0.5], ["Te", "4i", 0, 0.3802, 0], ["Te", "4j", 0, 0.35, 0.5]], "relaxed_in": "r²SCAN+rVV10", "starting_structure": "a calculated one from the Alexandria database"}, "ground_state": {"method": "r²SCAN+rVV10", "program": "dft", "energy_above_hull_meV_per_atom": 80, "magnetic_order": "none"}, "notes_on_the_results": {"notes": ["The plasma frequency is 10.21 eV along c, 1.04 along a and 0.91 along b, with a root mean square of 5.95. On their own k-mesh, these sums have 0.22 states per eV and atom at the Fermi level.", "The resistivity times λ is 6.46 × 10⁻¹⁶ Ω m² along c, 549 along a and 724 along b, with a harmonic mean of 19.0.", "Its free electrons move almost only along one direction. Such a metal often opens a gap by a Peierls distortion, which needs a larger cell or less symmetry than the relaxation allows.", "The remaining notes are on the crystal's structure and ground state.", "Another structure of this formula, one from Alexandria in space group P2/m, lies 42 meV per atom below the crystal."]}, "run_times": {"this_property": ["r²SCAN+rVV10 single point with band energies (6 atoms, 240 k-points, bands at 83 k-points): 17 s on 4 vCPUs (AMD EPYC).", "r²SCAN+rVV10 single point with band energies, 15 runs (6 atoms, 240 k-points): from 9 s (bands at 228 k-points) to 30 s (bands at 1,990 k-points) on 16 vCPUs (AMD EPYC), summing to 4.6 min.", "BoltzTraP2, band interpolation and Boltzmann transport, 4 runs (6 atoms, 4 bands): from 5 s (83 irreducible k-points) to 13 s (1,384 irreducible k-points) on 4 vCPUs (AMD EPYC), summing to 33 s.", "BoltzTraP2, band interpolation and Boltzmann transport, 2 runs (6 atoms, 4 bands): 46 s (3,753 irreducible k-points) and 5.3 min (9,948 irreducible k-points) on 32 vCPUs (Intel Xeon).", "Together these used 4.5 vCPU-hours."]}}